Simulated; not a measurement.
{"material": "amorphous SiO₂/largely crystalline HfO₂ with an oxide layer of 50% Gd and 50% La", "family": "dipole layers between amorphous silica and largely crystalline hafnia", "design": {"dopant": "La", "codopant": "Gd", "share": 50}, "added_cations_1e14_per_cm2": {"Gd": 3.63, "La": 3.63}, "method": "Learned potentials made this structure. NEP89 quenched the two films, and PET-MAD relaxed them, and then, with every mass set to 25 u, melted the middle of the stack at 5000 K, held it at 3200 K for 4.5 ps, cooled it to 1400 K in 9 ps and then to 100 K, and relaxed it. r²SCAN in VASP at 420 eV (PAW, Γ point, dipole correction) then relaxed it for up to 12 steps, towards 0.12 eV/Å. Atoms tagged 0 stayed where the potentials put them, and those tagged 2 moved as one body. A threshold shift is the vacuum step of a blank, which is the same stack with a layer of HfO₂, less this stack's. The learned potential is poor for open 4f shells, so it melted Y in place of Gd, and only the DFT relaxation tells the two apart. There Gd is trivalent, with its 4f electrons held in the core, so their levels are left out of the gap. Our DFT code has no PAW file of Eu, Gd or Yb with 4f in the core, so VASP calculated these cells. The undoped ones are our DFT code's.", "check_against_measurements": "This method missed its check: for six elements, differences between mean shifts were 0.32 V off, where 0.25 was allowed and predicting no change gives 0.44. That supports a large change's direction, and not its size. The other quantities are unchecked. Measured with Gd alone, in other stacks: about −0.35 V from a cap of unknown dose, though +0.11 V without the gate's silicon overlayer (Caraveo-Frescas et al., Applied Physics Letters, 2012).", "limits": "There is no silicon channel, gate metal or fixed charge, and the layer was put at the interface by hand. The potentials have no explicit long-range electrostatics. PET-MAD's energies favour large dipoles more than r²SCAN's do, so it probably exaggerates differences between layers. The slab's free faces can set its gap. The melt's height is fixed by an assumed volume for each oxide, which the added thickness mostly repeats.", "note": "This is one small glass. Its step scatters from glass to glass by 0.6 to 1.2 V, depending on the layer, so only the mean of many is a prediction. A state's shares are of its weight inside VASP's PAW spheres, and another division would give other shares.", "zero_of_the_shifts": "The blank only adds HfO₂ to HfO₂, which should shift nothing, yet its vacuum step lies 0.26 ± 0.05 V from that of the stack with no layer, for an unknown cause. So the zero of these shifts is unsure by about that much, and those from the blank were mostly more negative than the measured ones.", "threshold_shift_of_all_cells_V": {"mean": -0.617, "standard_error": 0.077, "cells": 128, "mean_from_the_stack_with_no_layer": -0.352}, "r2SCAN": {"vacuum_step_hafnia_less_silica_eV": -1.584, "slab_gap_eV": 3.417, "highest_filled_state_shares": {"Si": 0.01, "O": 0.94, "Hf": 0.0, "La": 0.04, "Gd": 0.0}, "lowest_empty_state_shares": {"Si": 0.0, "O": 0.16, "Hf": 0.84, "La": 0.0, "Gd": 0.0}, "threshold_shift_V": 0.424, "largest_force_left_eV_per_angstrom": 0.22, "dopants": {"Gd": {"effective_coordination_number": 5.06, "oxygen_bond_angstrom": 2.286, "share_of_its_oxygens_on_Si": 0.53, "share_of_its_oxygens_on_Hf": 0.65}, "La": {"effective_coordination_number": 4.51, "oxygen_bond_angstrom": 2.381, "share_of_its_oxygens_on_Si": 0.48, "share_of_its_oxygens_on_Hf": 0.62}}, "Si_O_Si_bridges": 38, "oxygens_on_one_Si": 20, "O_O_bonds": 0}, "structure_from_the_learned_potentials": {"cell_angstrom": [10.5, 10.5, 30.0], "elements": "Si Si O O Si O Si O Si Si O O O O O O Si O O Si O O Si O O O O O Si O O O O Si O O Si Si O O Si O Si Si O O Si Si O O O O O O Si O O O O O O O Si O O Si O Si Si O O Si O O O O O O Hf O Hf O O O Hf O O O O O O O Hf O O Hf O O O Hf O Hf Hf Hf Hf O Hf O Hf Hf O Hf O O O O O Hf O O Hf Hf O O Hf Hf O O O O O O O O O Hf Hf O O O Hf O Hf Hf O La O O La O Gd O Gd Gd O O La O O La O O O Gd", "tags": "01010000111000011101111001001111111001100001110001010110001110011110111022211112211121111122122211112122122121122121211221212111121112221121111211111111111111111111", "positions_angstrom": [[4.026, 0.804, 6.281], [10.411, 3.827, 11.278], [7.85, 9.579, 5.435], [7.826, 3.878, 9.038], [6.425, 9.243, 6.193], [7.815, 1.216, 8.649], [9.622, 6.257, 6.11], [5.628, 2.714, 8.928], [4.303, 5.822, 12.941], [2.517, 2.56, 10.888], [7.518, 2.548, 16.301], [0.784, 2.546, 5.59], [5.471, 4.987, 5.641], [0.204, 5.222, 5.41], [9.85, 6.064, 7.729], [3.768, 7.751, 9.741], [7.146, 2.441, 9.411], [2.128, 9.916, 9.685], [6.724, 6.075, 7.702], [7.137, 5.367, 9.12], [10.198, 4.624, 9.903], [3.755, 3.48, 10.425], [0.014, 3.899, 14.174], [9.876, 7.841, 5.763], [8.093, 5.905, 5.601], [8.082, 7.918, 12.536], [2.8, 4.302, 5.529], [1.184, 4.244, 7.603], [4.536, 3.223, 14.538], [7.233, 2.014, 11.004], [1.661, 6.124, 9.381], [2.007, 1.951, 9.462], [9.153, 0.05, 11.997], [4.684, 3.974, 9.23], [5.627, 5.164, 9.793], [3.598, 0.368, 7.814], [8.024, 10.09, 8.558], [2.641, 6.762, 10.496], [4.135, 4.283, 13.398], [4.524, 2.376, 6.125], [1.084, 0.961, 5.893], [5.212, 10.276, 5.809], [9.383, 9.387, 6.005], [8.353, 9.435, 12.975], [9.377, 4.396, 15.299], [3.37, 9.863, 16.909], [1.238, 4.073, 5.991], [2.177, 0.593, 8.603], [4.113, 4.438, 7.782], [3.334, 2.168, 14.82], [6.049, 7.687, 5.794], [5.887, 6.192, 12.714], [2.629, 0.649, 5.412], [7.9, 9.439, 10.0], [8.52, 1.598, 11.913], [6.734, 9.429, 7.795], [9.28, 9.691, 7.61], [1.032, 0.646, 7.481], [9.776, 2.341, 11.192], [1.481, 3.651, 11.497], [2.029, 8.038, 11.365], [10.432, 10.447, 5.312], [4.257, 4.004, 6.224], [3.438, 5.856, 11.536], [7.856, 6.388, 10.078], [3.119, 9.046, 10.606], [9.457, 9.398, 14.174], [0.467, 5.274, 8.623], [4.816, 0.137, 16.888], [5.693, 2.24, 13.906], [4.362, 9.658, 11.395], [6.55, 6.152, 6.108], [5.475, 9.884, 23.876], [7.941, 8.465, 22.534], [2.925, 10.008, 23.99], [0.283, 7.4, 15.684], [9.844, 5.606, 17.892], [0.199, 1.384, 21.936], [5.919, 3.349, 17.524], [10.448, 10.035, 24.033], [9.777, 1.461, 23.68], [7.956, 7.16, 16.029], [0.119, 8.246, 21.909], [4.508, 1.648, 17.425], [9.544, 4.798, 23.547], [8.103, 10.422, 16.323], [8.633, 8.692, 18.199], [4.592, 4.042, 18.861], [5.39, 5.228, 21.901], [0.19, 4.877, 21.911], [3.036, 6.665, 23.917], [7.965, 4.613, 22.363], [0.257, 1.611, 19.65], [0.54, 3.124, 23.826], [8.41, 6.491, 24.008], [6.696, 10.069, 22.307], [1.791, 1.075, 18.427], [3.738, 6.876, 14.004], [9.516, 1.5, 17.93], [0.786, 5.528, 16.354], [5.504, 1.409, 22.071], [2.41, 9.599, 18.74], [4.18, 8.347, 23.428], [1.87, 3.12, 22.301], [5.363, 8.729, 19.629], [2.693, 8.374, 22.014], [1.581, 10.071, 22.383], [5.369, 0.099, 15.38], [4.232, 1.161, 23.68], [7.782, 0.329, 18.451], [3.566, 7.928, 19.025], [9.602, 8.14, 23.585], [0.35, 6.551, 23.889], [0.694, 3.515, 17.026], [2.77, 4.912, 22.073], [6.186, 7.055, 18.904], [5.757, 1.851, 24.688], [7.888, 6.691, 17.958], [9.289, 0.062, 19.933], [8.627, 3.071, 24.389], [6.906, 6.439, 22.49], [10.215, 5.284, 19.937], [8.015, 0.981, 22.959], [7.47, 4.667, 17.84], [4.299, 5.048, 23.582], [7.187, 1.132, 14.872], [6.834, 10.007, 20.275], [5.432, 8.3, 21.701], [5.87, 9.864, 17.88], [3.456, 3.125, 23.751], [1.263, 4.855, 14.538], [1.411, 6.33, 20.131], [1.785, 2.958, 20.297], [5.528, 6.877, 23.864], [2.71, 1.256, 22.159], [1.663, 6.575, 22.319], [9.705, 9.078, 16.247], [3.966, 10.28, 19.866], [5.988, 4.404, 24.368], [9.684, 3.416, 19.485], [10.0, 8.711, 19.796], [0.648, 8.71, 18.152], [9.133, 3.425, 17.335], [6.817, 2.918, 23.449], [6.721, 1.962, 18.856], [7.824, 6.093, 13.983], [9.843, 4.443, 12.713], [2.543, 9.886, 13.831], [6.381, 7.926, 10.75], [2.694, 1.424, 11.999], [4.302, 0.48, 13.224], [1.2, 9.981, 20.374], [0.681, 0.354, 13.452], [3.335, 5.807, 19.022], [0.455, 2.345, 14.314], [5.116, 4.014, 15.82], [2.553, 8.154, 15.289], [8.372, 1.987, 13.461], [8.942, 6.818, 20.064], [4.195, 2.002, 19.975], [0.676, 10.367, 15.79], [6.946, 10.158, 13.33], [2.491, 6.055, 17.094], [1.789, 1.752, 16.295]]}, "structure_after_r2SCAN": {"cell_angstrom": [10.5, 10.5, 30.0], "elements": "Si Si O O Si O Si O Si Si O O O O O O Si O O Si O O Si O O O O O Si O O O O Si O O Si Si O O Si O Si Si O O Si Si O O O O O O Si O O O O O O O Si O O Si O Si Si O O Si O O O O O O Hf O Hf O O O Hf O O O O O O O Hf O O Hf O O O Hf O Hf Hf Hf Hf O Hf O Hf Hf O Hf O O O O O Hf O O Hf Hf O O Hf Hf O O O O O O O O O Hf Hf O O O Hf O Hf Hf O La O O La O Gd O Gd Gd O O La O O La O O O Gd", "tags": "01010000111000011101111001001111111001100001110001010110001110011110111022211112211121111122122211112122122121122121211221212111121112221121111211111111111111111111", "positions_angstrom": [[4.026, 0.804, 6.281], [10.423, 3.979, 11.286], [7.85, 9.579, 5.435], [7.842, 3.898, 8.966], [6.425, 9.243, 6.193], [7.815, 1.216, 8.649], [9.622, 6.257, 6.11], [5.628, 2.714, 8.928], [4.243, 6.021, 12.891], [2.481, 2.66, 10.831], [7.38, 2.926, 16.239], [0.784, 2.546, 5.59], [5.471, 4.987, 5.641], [0.204, 5.222, 5.41], [9.85, 6.064, 7.729], [3.719, 7.875, 9.656], [7.158, 2.474, 9.367], [2.057, 9.979, 9.727], [6.724, 6.075, 7.702], [7.164, 5.385, 9.111], [10.149, 4.686, 9.882], [3.786, 3.508, 10.434], [-0.03, 4.252, 14.16], [9.876, 7.841, 5.763], [8.093, 5.905, 5.601], [7.937, 8.158, 12.562], [2.8, 4.302, 5.529], [1.184, 4.244, 7.603], [4.423, 3.47, 14.466], [7.248, 2.152, 10.98], [1.67, 6.139, 9.33], [2.033, 2.001, 9.408], [9.077, 0.218, 11.984], [4.705, 3.991, 9.228], [5.662, 5.168, 9.789], [3.598, 0.368, 7.814], [8.024, 10.09, 8.558], [2.634, 6.833, 10.41], [3.952, 4.504, 13.345], [4.524, 2.376, 6.125], [1.084, 0.961, 5.893], [5.212, 10.276, 5.809], [9.383, 9.387, 6.005], [8.236, 9.672, 12.985], [9.282, 4.756, 15.239], [3.185, 10.322, 16.865], [1.238, 4.073, 5.991], [2.177, 0.593, 8.603], [4.113, 4.438, 7.782], [3.255, 2.385, 14.758], [6.049, 7.687, 5.794], [5.846, 6.322, 12.71], [2.629, 0.649, 5.412], [7.887, 9.463, 10.008], [8.504, 1.772, 11.92], [6.734, 9.429, 7.795], [9.28, 9.691, 7.61], [1.032, 0.646, 7.481], [9.825, 2.473, 11.283], [1.504, 3.823, 11.401], [1.989, 8.057, 11.32], [10.432, 10.447, 5.312], [4.257, 4.004, 6.224], [3.516, 5.981, 11.418], [7.862, 6.421, 10.069], [3.071, 9.107, 10.614], [9.333, 9.652, 14.189], [0.467, 5.274, 8.623], [4.652, 0.56, 16.822], [5.625, 2.538, 13.846], [4.309, 9.715, 11.412], [6.55, 6.152, 6.108], [5.219, 10.473, 23.771], [7.684, 9.054, 22.429], [2.669, 10.596, 23.884], [0.229, 7.78, 15.703], [9.662, 6.027, 17.824], [-0.043, 1.957, 21.836], [5.776, 3.764, 17.445], [10.192, 10.624, 23.928], [9.52, 2.05, 23.575], [7.853, 7.593, 16.049], [-0.128, 8.816, 21.827], [4.366, 2.078, 17.349], [9.288, 5.387, 23.442], [8.008, 10.816, 16.302], [8.47, 9.12, 18.177], [4.456, 4.477, 18.769], [5.115, 5.833, 21.787], [-0.048, 5.444, 21.835], [2.78, 7.254, 23.812], [7.709, 5.202, 22.258], [0.048, 2.109, 19.563], [0.284, 3.713, 23.721], [8.153, 7.08, 23.902], [6.44, 10.658, 22.202], [1.69, 1.582, 18.464], [3.691, 7.144, 13.9], [9.38, 1.944, 17.859], [0.665, 5.912, 16.368], [5.248, 1.998, 21.966], [2.241, 10.065, 18.697], [3.924, 8.936, 23.323], [1.614, 3.709, 22.196], [5.201, 9.222, 19.551], [2.436, 8.963, 21.909], [1.325, 10.66, 22.278], [5.272, 0.44, 15.35], [3.976, 1.75, 23.575], [7.63, 0.777, 18.377], [3.425, 8.414, 18.927], [9.346, 8.729, 23.48], [0.093, 7.139, 23.784], [0.517, 3.923, 17.037], [2.514, 5.501, 21.968], [6.034, 7.509, 18.926], [5.501, 2.44, 24.583], [7.73, 7.122, 17.968], [9.111, 0.536, 19.856], [8.371, 3.659, 24.284], [6.65, 7.028, 22.385], [10.082, 5.717, 19.837], [7.759, 1.57, 22.854], [7.279, 5.126, 17.701], [4.043, 5.637, 23.477], [7.092, 1.459, 14.841], [6.645, 10.517, 20.202], [5.184, 8.869, 21.622], [5.71, 10.304, 17.827], [3.2, 3.714, 23.646], [1.188, 5.235, 14.573], [1.176, 6.933, 20.085], [1.489, 3.631, 20.192], [5.272, 7.466, 23.759], [2.454, 1.845, 22.054], [1.407, 7.164, 22.214], [9.602, 9.448, 16.223], [3.793, 10.742, 19.808], [5.732, 4.992, 24.263], [9.42, 3.871, 19.427], [9.827, 9.176, 19.729], [0.485, 9.195, 18.106], [8.955, 3.854, 17.276], [6.561, 3.507, 23.344], [6.583, 2.407, 18.764], [7.704, 6.409, 14.062], [9.872, 4.694, 12.663], [2.464, 10.091, 13.831], [6.342, 7.955, 10.674], [2.572, 1.55, 11.981], [4.263, 0.655, 13.171], [0.997, 10.5, 20.296], [0.625, 0.662, 13.414], [3.203, 6.261, 19.136], [0.41, 2.708, 14.307], [4.967, 4.33, 15.726], [2.528, 8.405, 15.27], [8.352, 2.192, 13.465], [8.802, 7.243, 19.985], [3.919, 2.481, 19.842], [0.543, 10.754, 15.742], [6.853, 10.448, 13.335], [2.34, 6.418, 17.174], [1.669, 2.138, 16.258]]}, "run_times": ["melt and quench of 2 cells with the learned potential PET-MAD, 64 runs (164 atoms): 2,233 to 5,214 s each on 4 vCPUs (AMD EPYC, Intel Xeon).", "r²SCAN relaxation in VASP, 128 runs (164 atoms): 1,324 to 6,794 s each on 16 vCPUs (AMD EPYC, Intel Xeon).", "HSE06 single point in VASP, 4 runs (164 atoms): 1,535 to 2,508 s each on 16 vCPUs (AMD EPYC)."]}